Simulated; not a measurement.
{"formula": "TiGeO4", "space_group": "Cmmm", "property": "point defect", "of": {"defect": "interstitial Ge"}, "method": {"name": "r²SCAN supercell at one k-point, searched from several starting structures in PBEsol, relaxed in VASP, given its energies by single points in our DFT code, corrected for its size, and set against HSE06's band edges", "program": "VASP 6.6.1 for the supercells' structures, with our DFT code for their energies, our DFT code for the band edges and the permittivity, and pydefect 0.10.1 for the correction", "known_error": "This sort of defect wasn't checked systematically, but donors' levels deeper than 0.1 eV were 0.4 eV from measured ones on average, and anion vacancies' 0.6 eV; formation energies were 0.5 eV off for Schottky and Frenkel pairs, nearly all in halides, and a like calculation of neutral oxygen vacancies was 0.8 eV off. All those tests but the oxygen vacancies' had VASP's energies for the supercells, and not our DFT code's. The cells weren't relaxed again in our DFT code, which would usually change the energies only slightly. A capture's relaxation and emission peak are more sensitive to that."}, "notes": ["Charges from +4 to 0 were calculated, in a supercell of 78 atoms whose images lie 9.5 Å apart. There, at one mean-value k-point, away from Γ, VASP relaxed 18 defect structures with PBEsol, and then, with r²SCAN, the best at each charge that the defect held. A relaxation stops, often at its first step in the second functional, once it is predicted to gain under 4 meV more in the first or 8 meV in the second, and that gain is counted. One that runs out of steps may have up to 50 meV left. The size correction (after Kumagai and Oba) uses a static permittivity of 23 to 109 by axis.", "The remaining notes are on the crystal's structure and ground state.", "The gap in r²SCAN is typically 20 to 30% too narrow, by our tests."], "caution": "Some of these results are doubtful; see the notes after them.", "structure": {"cell": {"a": 6.384, "b": 6.42, "c": 2.894}, "sites": [["Ti", "2a", 0, 0, 0], ["Ge", "2c", 0.5, 0, 0.5], ["O", "4h", 0.2002, 0, 0.5], ["O", "4i", 0, 0.3098, 0]], "relaxed_in": "r²SCAN", "starting_structure": "a calculated one, made by putting other elements into a structure from the Materials Project or the Crystallography Open Database and relaxing it with the learned potential PET-OMat"}, "values": {"host_band_gap_eV": 2.9, "stable_charges": [4, 3, 2], "further_charges_may_be_stable": true, "transition_levels": [{"charges": "+4/+3", "above_valence_band_eV": 2.4, "below_conduction_band_eV": 0.49, "kind": "electron localised at the defect"}, {"charges": "+3/+2", "above_valence_band_eV": null, "below_conduction_band_eV": null}], "formation_energy_with_fermi_level_at_valence_band_top_eV": {"+4": -7.55, "+3": -5.15, "+2": null}, "formation_energy_with_fermi_level_in_mid_gap_eV": -1.76, "growth_for_these_energies": {"favours_the_defect": "most", "chemical_potentials_from_elements_at_0_K_eV": {"Ge": 0.0}, "in_equilibrium_with": ["the phases into which the crystal would decompose, in its place", "elemental Ge"]}, "opposite_growth": {"chemical_potentials_from_elements_at_0_K_eV": {"Ge": -3.25}, "in_equilibrium_with": ["the phases into which the crystal would decompose, in its place", "O₂ gas at 1000 K and 1 bar", "solid GeO₂ from the Materials Project"], "adds_to_formation_energy_eV": 3.25}, "unpaired_electrons": {"+4": 0, "+3": 1}, "capture_of_a_carrier": {"charge_before": 3, "captures": "hole", "zero_phonon_line_eV": 2.4, "relaxation_energy_eV": 0.63, "mean_phonon_energy_meV": 81, "huang_rhys_factor": 7.8, "classical_barrier_to_nonradiative_capture_eV": 1.25, "emission_peak_if_radiative_eV": 1.77, "emission_width_at_300_K_eV": 0.56}}, "ground_state": {"method": "r²SCAN", "program": "our DFT code", "energy_above_hull_meV_per_atom": 15, "magnetic_order": "none"}, "notes_on_the_results": {"notes": ["Aligned by the mean electrostatic potential, HSE06's valence-band top lies 0.77 eV below r²SCAN's, and its conduction-band bottom 0.44 eV above r²SCAN's, whose gap is 1.68 eV with the supercell's settings. Unless it is said below, a deep level stays put while those edges move, so its depth changes by that edge's shift.", "The formation energies and levels are from single points in our DFT code with r²SCAN, at the same k-point, on the structures that VASP relaxed: the perfect cell's and the defect's at charges of +4 and +2, and also as the trapped electron distorts it. The elements' energies are our DFT code's too, as the chemical potentials are. The structures, the spins, the orbitals that decide which states count, the band masses and the relaxation that follows a capture are VASP's. So are r²SCAN's own gap and band edges above.", "At the level (+4/+3) the electron is localised on and around one Ti (one with 6 O neighbours). Its energy is taken from the orbital that it fills, in the distorted cell with that orbital empty, since r²SCAN would spread it out, and moves with the conduction-band bottom from r²SCAN to HSE06. The level (+3/+2) isn't given: a further electron may well be held like the one before it, but this method can't show how deeply. It isn't known whether the defect can turn negative.", "At a charge of +4, it has 6 O at 1.79 to 1.92 Å. At a charge of +3 the defect has the localised electron. 40% of its orbital is on one Ti, with 39% on another Ti nearby. The first Ti's 6 bonds to O, of 1.90 to 2.05 Å, lengthen by between 0.00 and 0.10 Å.", "These energies put the crystal 15 meV per atom above its competing phases of other formulas, which is within the functional's error, so it is taken as level with them, which narrows the chemical potentials' range or fixes them.", "At a charge of +3 the defect can capture a hole from the valence-band top, which frees 2.40 eV. The atoms then move, by 1.2 amu^½ Å in mass-weighted distance, and give 0.63 eV to phonons, so the emission peaks at 1.77 eV. Of that relaxation, 0.25 eV is the correction for the cell's size, mostly for the ions' polarisation beyond it. The motion and its forces are only those within the cell. By the forces that set off that motion, the phonons' mean energy is 81 meV, and so the Huang–Rhys factor is 7.8. That makes the band 0.53 eV wide at half its height in the cold, and 0.56 eV at 300 K. The two states' parabolas cross 1.2 eV up, which is the classical barrier to capture without light. Any error in HSE06's gap passes into these energies. Stiff modes rule the phonons' mean energy, so the Huang–Rhys factor is a lower bound. In our tests in GaN, this method's emission peaks were 0.15 to 0.9 eV too low.", "Whether a charge more negative than +2 is stable isn't known, since that turns on an energy that this method can't give.", "These numbers aren't settled, and are only for information. With the Fermi level at the valence-band top, the formation energy came out at −2.29 eV or less at a charge of +2, 0.58 eV or less at +1 and 3.48 eV or less at 0. A bound isn't a run's energy, but that of the next charge with a weakly bound carrier added.", "O₂ is taken as no richer than at 1000 K and 1 bar, and all else is at 0 K. With the Fermi level less than 1.89 eV above the valence-band top its energy is below zero, so it would form until it had pushed the Fermi level back.", "The size correction reaches 1.6 eV, so the energy at a charge of +4 is less sure. Only its likeliest places were calculated, so a lower one may have been missed. Only the nearest neighbours are listed, so longer bonds may be left out. In such a compound of Ti, HSE06's gap may be too wide as well as too narrow, and the levels' depths err with it. The edges' error also passes into the formation energies of charged states, and of those with a shallow or localised carrier."]}, "run_times": {"this_property": ["Our DFT code, r²SCAN single point, 5 runs: from 5 s (6 atoms, 144 k-points) to 69 s (78 atoms, 1 k-point) on 4 vCPUs (Intel Xeon), summing to 2.5 min.", "Our DFT code, HSE06 single point with band energies (6 atoms, 200 k-points, bands at 1 k-point): 20 s on 16 vCPUs (Intel Xeon).", "Our DFT code, r²SCAN single point with band energies, 2 runs (6 atoms, 432 k-points): 5 s (bands at 4 k-points) and 16 s (bands at 23 k-points) on 4 vCPUs.", "Our DFT code, r²SCAN DFPT Γ-point phonons, permittivity and Born charges with their ground state (6 atoms, 252 k-points, further k-points of its own for the field's response): 43 s on 4 vCPUs (Intel Xeon 6975P-C).", "Our DFT code, r²SCAN DFPT Γ-point phonons with their ground state (6 atoms, 1,000 k-points): 91 s on 4 vCPUs (Intel Xeon Platinum 8488C).", "pydefect, finite-size charge corrections, 19 runs: 2 to 5 s each on 4 vCPUs, summing to 58 s.", "Its runs, timed or not, include those on the perfect crystal, and any on an element, but not those behind its hull of competing phases."]}}